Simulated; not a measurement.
{"formula": "SrPd2Sb2", "space_group": "P4/nmm", "property": "electron–phonon coupling and superconductivity", "method": {"name": "An attempt at harmonic phonons and their coupling to the electrons by linear response in PBEsol, with spin–orbit coupling", "program": "dft", "known_error": "In our tests on 11 heavy superconductors it gave 0.4 to 3.4 times the measured transition temperatures, and typically 0.8 times."}, "notes": ["The second relaxation has no spin–orbit coupling.", "It's in PBEsol since we don't run r²SCAN's linear response with spin–orbit coupling."], "values": {"electron_phonon_coupling_lambda": null, "superconducting_temperature_K": null}, "structure": {"origin_choice": 2, "cell": {"a": 4.667, "c": 10.771}, "sites": [["Sr", "2c", 0.25, 0.25, 0.2407], ["Pd", "2a", 0.75, 0.25, 0], ["Pd", "2c", 0.25, 0.25, 0.6279], ["Sb", "2b", 0.75, 0.25, 0.5], ["Sb", "2c", 0.25, 0.25, 0.8735]], "relaxed_in": "r²SCAN", "starting_structure": "a calculated one from the Materials Project"}, "ground_state": {"method": "r²SCAN", "program": "dft", "energy_above_hull_meV_per_atom": 0, "magnetic_order": "none"}, "notes_on_the_results": {"notes": ["No value is given. Its phonons are real at the calculated wavevectors but come out imaginary between them, as they do in a crystal that is nearly unstable, or on a mesh that is too coarse. One such is 1.7i meV, which may be a real instability or the interpolation's fault. There were 2 runs, in which the phonons' mesh, the k-points and the Fermi surface's mesh stood for supercells of the following widths. At 13, 39 and 104 Å, some phonons came out imaginary between the calculated wavevectors. At 17, 34 and 101 Å, the same happened. No larger mesh was tried, by our limits on a calculation's memory and time. For the linear response, the crystal was first relaxed again in PBEsol, where its volume is 2.7% smaller."]}, "run_times": {"this_property": ["PBEsol single point, 2 runs (10 atoms): 6 s (75 k-points) and 18 s (384 k-points) on 4 vCPUs (Intel Xeon).", "PBEsol relaxation (10 atoms, 192 k-points, 5 steps): 17 s on 4 vCPUs (Intel Xeon).", "PBEsol+SOC DFPT electron–phonon coupling with its ground state, Boltzmann resistivity and Eliashberg equations, completed despite an imaginary phonon, 2 runs (10 atoms): 44 min (128 k-points, 16-point q-mesh, 3,456-point fine k- and q-mesh) and 2.0 h (216 k-points, 8-point q-mesh, 4,096-point fine k- and q-mesh) on 60 vCPUs (Intel Xeon).", "Together these used 166 vCPU-hours."]}}